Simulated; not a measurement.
{"material": "amorphous Dy₂Ti₂O₇ on Ge₇Sn", "family": "amorphous insulators on silicon, germanium and other cubic channels", "design": {"channel": "Ge7Sn", "host": "Dy", "guest": "Ti", "share": 0.5, "nitrogen": 0}, "what": "one cell of amorphous Dy₂Ti₂O₇", "formula": "Dy18Ti18O63", "method": "Quenched from the melt with the learned potential PET-MAD, which also gave the vibrations, and relaxed with its cell in r²SCAN (our DFT code). The gap with vibrations is from one snapshot, so its difference from the gap at rest is noisy. A gap is at Γ. It passes over one filled level for every 20 anions, and up to as many empty ones that are spread over fewer than ten atoms. The optical permittivity is from r²SCAN in VASP.", "check_against_measurements": {"summary": "This method failed its check, against internal photoemission from one group on 12 channels and photoemission from seven groups on silicon. Between channels, a change in the insulator's conduction edge over the channel's valence edge was 0.68 eV off (root mean square), where 0.5 was allowed and predicting no change gives 0.70. A change of insulator was 0.69 eV off for electrons, against 0.64, and 0.87 for holes, against 0.92. Without silica, both were about twice as far off as predicting no change. Against internal photoemission, the conduction edges of insulators other than silica lay 0.5 eV too low on silicon, on average, and 0.5 eV too high on germanium. Barriers for holes were 0.7 eV too high on average, and Al₂O₃'s and HfO₂'s on silicon 0.9 to 2.3 eV too high. Nine of the alloy channels weren't compared, SiGe among them. The channel's gap, which the barrier for electrons subtracts, is unchecked, as are the density, the permittivity and the bonds.", "properties": {}}, "known_limit": "Where our DFT code holds a lanthanide's 4f shell in the core, it uses pslibrary's PAW files with an added f projector. That projector was set by agreement with VASP, so a repeat in VASP isn't wholly independent.", "caveats": ["The learned potential treated Dy as Y. DFT has Dy with its 4f shell in the core, so the edges leave out any 4f levels.", "By our own rule, a cell is partly crystallised if its cations' strongest Bragg peak is over half a perfect crystal's. Glassy ones have 0.15 to 0.4 of it, and some lie between.", "The hybrid's gaps of these glasses can miss those of real films by about 2 eV either way. Silica's is 9.9 eV against a measured 8.9 (Afanas'ev and Stesmans, 2000)."], "quench_ps": 14.4, "partly_crystallised": false, "density_g_cm3": 6.277, "optical_permittivity_zz": 4.365, "gap_ev": {"r2scan": 3.616, "hse06": 4.615, "dielectric_dependent_pbe0": 5.176, "dielectric_dependent_pbe0_with_vibrations": 5.105}, "cations": {"Dy": {"anions_around": 7.111, "median_bond_angstrom": 2.328}, "Ti": {"anions_around": 5.5, "median_bond_angstrom": 1.92}}, "largest_force_left_ev_angstrom": 0.025, "structure_from_learned_potential": {"lattice_angstrom": [[10.982, 0.0, 0.0], [0.0, 10.982, 0.0], [0.0, 0.0, 10.982]], "sites_fractional": [["O", 0.4282, 0.0804, 0.5795], ["Ti", 0.8039, 0.2158, 0.027], ["O", 0.5343, 0.6686, 0.7681], ["O", 0.9675, 0.5982, 0.9617], ["Ti", 0.1161, 0.9249, 0.3078], ["Ti", 0.7288, 0.7667, 0.3127], ["O", 0.1955, 0.2024, 0.4447], ["Ti", 0.7888, 0.4686, 0.2458], ["O", 0.0645, 0.6406, 0.762], ["O", 0.6225, 0.8592, 0.6316], ["Dy", 0.008, 0.6526, 0.1583], ["O", 0.6643, 0.1655, 0.565], ["O", 0.3616, 0.1815, 0.8243], ["O", 0.3722, 0.6246, 0.2838], ["O", 0.6279, 0.4821, 0.1804], ["Dy", 0.1415, 0.9019, 0.7929], ["Dy", 0.3956, 0.7655, 0.9169], ["Dy", 0.0121, 0.2269, 0.8285], ["O", 0.734, 0.4334, 0.396], ["Dy", 0.4119, 0.5021, 0.7156], ["O", 0.8246, 0.0699, 0.1551], ["O", 0.6366, 0.1832, 0.9986], ["Ti", 0.0694, 0.1256, 0.547], ["Dy", 0.9356, 0.8161, 0.5142], ["O", 0.7467, 0.7257, 0.4878], ["O", 0.0113, 0.8549, 0.2024], ["O", 0.8268, 0.3093, 0.8852], ["O", 0.1296, 0.8174, 0.4452], ["O", 0.1836, 0.5749, 0.0709], ["Ti", 0.2173, 0.3648, 0.5153], ["Ti", 0.5429, 0.4913, 0.0373], ["O", 0.4958, 0.2765, 0.3839], ["Dy", 0.5161, 0.4815, 0.3559], ["O", 0.9339, 0.1558, 0.6419], ["O", 0.1538, 0.261, 0.6689], ["O", 0.9834, 0.6256, 0.522], ["O", 0.2254, 0.8368, 0.9586], ["O", 0.2007, 0.3421, 0.1775], ["O", 0.1274, 0.0633, 0.9092], ["Ti", 0.8293, 0.065, 0.3227], ["Ti", 0.9245, 0.7168, 0.8447], ["Dy", 0.5729, 0.0533, 0.1452], ["Dy", 0.765, 0.9587, 0.7674], ["O", 0.8237, 0.9029, 0.3692], ["O", 0.1412, 0.3918, 0.8895], ["O", 0.0143, 0.0123, 0.4355], ["Ti", 0.5479, 0.1371, 0.4471], ["O", 0.2948, 0.5953, 0.8516], ["Dy", 0.4505, 0.8244, 0.2734], ["Ti", 0.3026, 0.1747, 0.6742], ["O", 0.1279, 0.0759, 0.2095], ["O", 0.7981, 0.3159, 0.1574], ["O", 0.3806, 0.161, 0.101], ["O", 0.3045, 0.4186, 0.3787], ["O", 0.9013, 0.2084, 0.3796], ["O", 0.5823, 0.686, 0.3539], ["O", 0.9834, 0.2137, 0.0374], ["Ti", 0.6608, 0.6629, 0.8712], ["Dy", 0.3224, 0.2124, 0.2884], ["O", 0.9907, 0.8353, 0.9334], ["O", 0.9551, 0.4685, 0.2253], ["O", 0.7935, 0.6158, 0.7643], ["Dy", 0.0135, 0.2802, 0.2198], ["O", 0.4965, 0.5671, 0.5429], ["O", 0.668, 0.3776, 0.7015], ["O", 0.4355, 0.8076, 0.4939], ["O", 0.4728, 0.3947, 0.8947], ["Dy", 0.258, 0.6731, 0.4512], ["Ti", 0.4804, 0.9421, 0.6662], ["O", 0.0569, 0.396, 0.497], ["O", 0.3691, 0.3224, 0.6193], ["O", 0.4483, 0.9068, 0.0705], ["O", 0.3555, 0.8751, 0.749], ["O", 0.8519, 0.0734, 0.9], ["Ti", 0.2533, 0.5125, 0.217], ["O", 0.6727, 0.1061, 0.3306], ["Dy", 0.5693, 0.2246, 0.8134], ["O", 0.6892, 0.5017, 0.9322], ["Ti", 0.041, 0.5229, 0.62], ["O", 0.8116, 0.6514, 0.2257], ["O", 0.6393, 0.8717, 0.2201], ["O", 0.5711, 0.0251, 0.7843], ["O", 0.9203, 0.4169, 0.6917], ["O", 0.4038, 0.4424, 0.1222], ["Ti", 0.5784, 0.7172, 0.5306], ["Dy", 0.309, 0.3134, 0.9924], ["Ti", 0.1394, 0.5541, 0.9062], ["Dy", 0.9802, 0.0001, 0.0443], ["O", 0.26, 0.8759, 0.2443], ["Dy", 0.2702, 0.9924, 0.0704], ["O", 0.5386, 0.654, 0.0105], ["O", 0.4513, 0.0436, 0.3209], ["O", 0.9341, 0.8539, 0.7071], ["O", 0.2229, 0.528, 0.5996], ["O", 0.1753, 0.0378, 0.6409], ["Dy", 0.8106, 0.3013, 0.5382], ["O", 0.1429, 0.5977, 0.3031], ["Ti", 0.7829, 0.444, 0.7936], ["O", 0.7526, 0.8001, 0.8923]]}, "structure_after_r2scan": {"lattice_angstrom": [[11.213, -0.233, -0.365], [-0.233, 10.83, 0.074], [-0.365, 0.074, 10.462]], "sites_fractional": [["O", 0.4206, 0.0782, 0.586], ["Ti", 0.8048, 0.2145, 0.0224], ["O", 0.5427, 0.6981, 0.7413], ["O", 0.9182, 0.5867, 0.9507], ["Ti", 0.1241, 0.9269, 0.3206], ["Ti", 0.7259, 0.7642, 0.3056], ["O", 0.1898, 0.2052, 0.4451], ["Ti", 0.7856, 0.4653, 0.2417], ["O", 0.0691, 0.6519, 0.764], ["O", 0.6255, 0.8823, 0.5878], ["Dy", 0.0011, 0.6576, 0.1439], ["O", 0.6571, 0.1425, 0.6218], ["O", 0.3487, 0.1531, 0.831], ["O", 0.3709, 0.6264, 0.2859], ["O", 0.6233, 0.4746, 0.1726], ["Dy", 0.1351, 0.8922, 0.7857], ["Dy", 0.4222, 0.8046, 0.9009], ["Dy", 0.0109, 0.2316, 0.838], ["O", 0.7361, 0.4305, 0.3977], ["Dy", 0.4241, 0.5039, 0.7126], ["O", 0.82, 0.0645, 0.165], ["O", 0.6401, 0.1717, 0.9791], ["Ti", 0.0459, 0.148, 0.5404], ["Dy", 0.9423, 0.8119, 0.5148], ["O", 0.7564, 0.7104, 0.4936], ["O", 0.006, 0.854, 0.2215], ["O", 0.8445, 0.3262, 0.8969], ["O", 0.1372, 0.8288, 0.4722], ["O", 0.1722, 0.5902, 0.0613], ["Ti", 0.2265, 0.369, 0.5203], ["Ti", 0.535, 0.4998, 0.0245], ["O", 0.504, 0.27, 0.4024], ["Dy", 0.5164, 0.4809, 0.3519], ["O", 0.9216, 0.1532, 0.649], ["O", 0.146, 0.2584, 0.6715], ["O", 0.9899, 0.621, 0.5048], ["O", 0.2452, 0.835, 0.9463], ["O", 0.2035, 0.343, 0.1717], ["O", 0.1176, 0.0581, 0.9179], ["Ti", 0.8397, 0.063, 0.3376], ["Ti", 0.9178, 0.718, 0.8468], ["Dy", 0.5772, 0.0644, 0.1492], ["Dy", 0.7578, 0.9747, 0.7411], ["O", 0.8128, 0.902, 0.384], ["O", 0.152, 0.4042, 0.8782], ["O", 0.0042, 0.0116, 0.43], ["Ti", 0.5527, 0.1248, 0.4607], ["O", 0.3277, 0.6026, 0.8571], ["Dy", 0.4529, 0.8221, 0.274], ["Ti", 0.2837, 0.1555, 0.6713], ["O", 0.1466, 0.0737, 0.2177], ["O", 0.793, 0.3066, 0.1661], ["O", 0.3853, 0.1649, 0.111], ["O", 0.3148, 0.4134, 0.3817], ["O", 0.922, 0.2133, 0.4031], ["O", 0.5846, 0.6851, 0.351], ["O", 0.9828, 0.2104, 0.0544], ["Ti", 0.6644, 0.6768, 0.8635], ["Dy", 0.3206, 0.2116, 0.2975], ["O", 0.0052, 0.8156, 0.9605], ["O", 0.9479, 0.4746, 0.2211], ["O", 0.778, 0.6261, 0.7439], ["Dy", 0.0211, 0.2969, 0.2369], ["O", 0.5198, 0.5539, 0.5447], ["O", 0.6687, 0.37, 0.7052], ["O", 0.4344, 0.7945, 0.4936], ["O", 0.4712, 0.3836, 0.8884], ["Dy", 0.258, 0.6854, 0.4547], ["Ti", 0.4614, 0.9161, 0.6388], ["O", 0.0653, 0.3964, 0.4862], ["O", 0.3629, 0.3167, 0.6328], ["O", 0.4479, 0.9224, 0.0757], ["O", 0.3287, 0.8554, 0.7102], ["O", 0.8499, 0.0784, 0.8994], ["Ti", 0.2526, 0.5183, 0.2105], ["O", 0.695, 0.1252, 0.3732], ["Dy", 0.548, 0.201, 0.7903], ["O", 0.6762, 0.5088, 0.9201], ["Ti", 0.041, 0.5144, 0.6104], ["O", 0.8073, 0.6543, 0.2176], ["O", 0.6386, 0.8773, 0.215], ["O", 0.5452, 0.967, 0.7944], ["O", 0.9117, 0.4216, 0.6799], ["O", 0.3981, 0.4571, 0.1117], ["Ti", 0.6026, 0.7122, 0.5408], ["Dy", 0.3107, 0.3094, 0.9851], ["Ti", 0.1743, 0.5709, 0.8887], ["Dy", 0.9726, 0.9974, 0.05], ["O", 0.2591, 0.8654, 0.2566], ["Dy", 0.2668, 0.9913, 0.0718], ["O", 0.5468, 0.6684, 0.9984], ["O", 0.4667, 0.0352, 0.333], ["O", 0.9297, 0.864, 0.7096], ["O", 0.2318, 0.5308, 0.6051], ["O", 0.1572, 0.0385, 0.6365], ["Dy", 0.7888, 0.2909, 0.5475], ["O", 0.1455, 0.5944, 0.2985], ["Ti", 0.7829, 0.4554, 0.7967], ["O", 0.7651, 0.8105, 0.8885]]}, "run_times": ["r²SCAN and HSE06 on the channel's crystal in our DFT code (8 atoms): 55 s on 16 vCPUs (Intel Xeon).", "melt, quench and vibrations of the glass with PET-MAD, 6 runs (99 atoms): 981 to 2,025 s each on 4 vCPUs (AMD EPYC, Intel Xeon).", "r²SCAN relaxation of the glass in our DFT code, 6 runs (99 atoms): 337 to 877 s each on 16 vCPUs (Intel Xeon).", "levels of the glass in our DFT code, once with HSE06 and twice with dielectric-dependent PBE0, 6 runs (99 atoms): 221 to 530 s each on 16 vCPUs (AMD EPYC, Intel Xeon).", "melt and quench of the insulator on the channel with PET-MAD, 10 runs (236 atoms): 574 to 1,165 s each on 16 vCPUs (AMD EPYC, Intel Xeon).", "r²SCAN relaxation of the stack in our DFT code, 10 runs (236 atoms): 508 to 1,145 s each on 16 vCPUs (Intel Xeon)."]}